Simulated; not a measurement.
{"series": "On InF₃(01-12), one In atom takes one SCH₃ after another", "what_changes": "their number", "about": "These values are gathered from the members' own records, and the series may have further members that aren't given here. A pair of members is compared in the methods that have both. The methods disagree on it if two put it in opposite orders, each by more than any stated margin, and it's otherwise too close to tell if one is within that margin. Signs are counted likewise. A percentage is null where the mean size is within the margin. Agreement between methods doesn't show that they're right.", "quantities": [{"quantity": "the energy to take up the last ligand from its acid, in eV", "methods_and_checks": ["A model of a step in thermal atomic layer etching. Materials and reagents are varied systematically, so this pair needn't be a known or workable etch. Each value is the energy of its equation's right side less the left, so a large positive one is a very unfavourable step. What isn't in square brackets is a gas. Each gas is the one written molecule, though some would condense or form dimers, as those of Al and Ga do strongly. Plane-wave PAW DFT, with no zero-point terms. Learned potentials proposed the structures, r²SCAN+rVV10 converged them, and any other method is a single point on those. RPBE has no dispersion term, so can put a state that dispersion binds, as it does a large adsorbed molecule, far too high. This sort missed our check against the temperatures at which chlorosilanes and TiCl₄ begin to etch fluoride powders, which tests only an order. Over 17 cases, the energy of an atom's whole removal from one flat face in r²SCAN+rVV10 put 28 of 38 like pairs (74%) in the measured order, where the mark was 75% and chance gives 50%. Those cases rest on seven slabs, and no other ligand or sort of surface was tested. With two or more ligands on the atom, one search alone can miss a far lower form. "], "members": [{"member": "1", "note": "[surface] + CH₃SH → [In with 1 SCH₃] + HF.", "r²SCAN+rVV10": -0.31, "HSE06-D3(BJ)": -0.49, "rev-vdW-DF2": -0.42, "RPBE": -0.06, "ωB97M-V": -0.28}, {"member": "2", "note": "[In with 1 SCH₃] + CH₃SH → [In with 2 SCH₃] + HF.", "r²SCAN+rVV10": 0.08, "HSE06-D3(BJ)": -0.1, "rev-vdW-DF2": -0.06, "RPBE": 0.4, "ωB97M-V": 0.07}, {"member": "3", "note": "[In with 2 SCH₃] + CH₃SH → [In with 3 SCH₃] + HF. With 3 SCH₃, a ligand is mainly bonded to a neighbouring In atom. By a learned potential, the surface with 3 SCH₃ on its In atom and 3 F fewer is metastable by about 0.6 eV.", "r²SCAN+rVV10": 0.44, "HSE06-D3(BJ)": 0.23, "rev-vdW-DF2": 0.31, "RPBE": 0.74, "ωB97M-V": 0.44}], "agreement": {"margin": 0.03, "all methods but RPBE": {"on_each_member's_sign": {"agree": 2, "disagree": 1}, "on_each_pair's_order": {"agree": 3, "disagree": 0}}, "all methods": {"on_each_member's_sign": {"agree": 2, "disagree": 1}, "on_each_pair's_order": {"agree": 3, "disagree": 0}}, "HSE06-D3(BJ) against r²SCAN+rVV10": {"on_each_member's_sign": {"agree": 2, "disagree": 1}, "on_each_pair's_order": {"agree": 3, "disagree": 0}, "mean_difference": -0.19, "mean_absolute_difference_as_percent_of_the_mean_size": 68.7, "mean_absolute_difference_in_changes_between_members_as_percent_of_their_mean_size": 4.0}, "rev-vdW-DF2 against r²SCAN+rVV10": {"on_each_member's_sign": {"agree": 2, "disagree": 1}, "on_each_pair's_order": {"agree": 3, "disagree": 0}, "mean_difference": -0.127, "mean_absolute_difference_as_percent_of_the_mean_size": 45.8, "mean_absolute_difference_in_changes_between_members_as_percent_of_their_mean_size": 4.0}, "ωB97M-V against r²SCAN+rVV10": {"on_each_member's_sign": {"agree": 3, "disagree": 0}, "on_each_pair's_order": {"agree": 3, "disagree": 0}, "mean_difference": 0.00667, "mean_absolute_difference_as_percent_of_the_mean_size": 4.8, "mean_absolute_difference_in_changes_between_members_as_percent_of_their_mean_size": 5.3}, "RPBE against r²SCAN+rVV10": {"on_each_member's_sign": {"agree": 3, "disagree": 0}, "on_each_pair's_order": {"agree": 3, "disagree": 0}, "mean_difference": 0.29, "mean_absolute_difference_as_percent_of_the_mean_size": 104.8, "mean_absolute_difference_in_changes_between_members_as_percent_of_their_mean_size": 9.3}}}, {"quantity": "the energy for the atom to leave with its ligands, in eV", "methods_and_checks": ["A model of a step in thermal atomic layer etching. Materials and reagents are varied systematically, so this pair needn't be a known or workable etch. Each value is the energy of its equation's right side less the left, so a large positive one is a very unfavourable step. What isn't in square brackets is a gas. Each gas is the one written molecule, though some would condense or form dimers, as those of Al and Ga do strongly. Plane-wave PAW DFT, with no zero-point terms. Learned potentials proposed the structures, r²SCAN+rVV10 converged them, and any other method is a single point on those. RPBE has no dispersion term, so can put a state that dispersion binds, as it does a large adsorbed molecule, far too high. This sort missed our check against the temperatures at which chlorosilanes and TiCl₄ begin to etch fluoride powders, which tests only an order. Over 17 cases, the energy of an atom's whole removal from one flat face in r²SCAN+rVV10 put 28 of 38 like pairs (74%) in the measured order, where the mark was 75% and chance gives 50%. Those cases rest on seven slabs, and no other ligand or sort of surface was tested. With two or more ligands on the atom, one search alone can miss a far lower form. "], "members": [{"member": "1", "note": "[In with 1 SCH₃] → [vacancy] + InF₂(SCH₃).", "r²SCAN+rVV10": 4.66, "HSE06-D3(BJ)": 4.3, "rev-vdW-DF2": 3.73, "RPBE": 2.1, "ωB97M-V": 4.46}, {"member": "2", "note": "[In with 2 SCH₃] → [vacancy] + InF(SCH₃)₂.", "r²SCAN+rVV10": 4.23, "HSE06-D3(BJ)": 3.97, "rev-vdW-DF2": 3.44, "RPBE": 1.45, "ωB97M-V": 4.05}, {"member": "3", "note": "[In with 3 SCH₃] → [vacancy] + In(SCH₃)₃. With 3 SCH₃, a ligand is mainly bonded to a neighbouring In atom. By a learned potential, the surface with 3 SCH₃ on its In atom and 3 F fewer is metastable by about 0.6 eV.", "r²SCAN+rVV10": 3.63, "HSE06-D3(BJ)": 3.44, "rev-vdW-DF2": 2.98, "RPBE": 0.64, "ωB97M-V": 3.43}], "agreement": {"margin": 0.03, "all methods but RPBE": {"on_each_member's_sign": {"agree": 3, "disagree": 0}, "on_each_pair's_order": {"agree": 3, "disagree": 0}}, "all methods": {"on_each_member's_sign": {"agree": 3, "disagree": 0}, "on_each_pair's_order": {"agree": 3, "disagree": 0}}, "HSE06-D3(BJ) against r²SCAN+rVV10": {"on_each_member's_sign": {"agree": 3, "disagree": 0}, "on_each_pair's_order": {"agree": 3, "disagree": 0}, "mean_difference": -0.27, "mean_absolute_difference_as_percent_of_the_mean_size": 6.5, "mean_absolute_difference_in_changes_between_members_as_percent_of_their_mean_size": 16.5}, "rev-vdW-DF2 against r²SCAN+rVV10": {"on_each_member's_sign": {"agree": 3, "disagree": 0}, "on_each_pair's_order": {"agree": 3, "disagree": 0}, "mean_difference": -0.79, "mean_absolute_difference_as_percent_of_the_mean_size": 18.9, "mean_absolute_difference_in_changes_between_members_as_percent_of_their_mean_size": 27.2}, "ωB97M-V against r²SCAN+rVV10": {"on_each_member's_sign": {"agree": 3, "disagree": 0}, "on_each_pair's_order": {"agree": 3, "disagree": 0}, "mean_difference": -0.193, "mean_absolute_difference_as_percent_of_the_mean_size": 4.6, "mean_absolute_difference_in_changes_between_members_as_percent_of_their_mean_size": 1.9}, "RPBE against r²SCAN+rVV10": {"on_each_member's_sign": {"agree": 3, "disagree": 0}, "on_each_pair's_order": {"agree": 3, "disagree": 0}, "mean_difference": -2.78, "mean_absolute_difference_as_percent_of_the_mean_size": 66.5, "mean_absolute_difference_in_changes_between_members_as_percent_of_their_mean_size": 41.7}}}, {"quantity": "the energy of the whole removal from this site, in eV", "methods_and_checks": ["A model of a step in thermal atomic layer etching. Materials and reagents are varied systematically, so this pair needn't be a known or workable etch. Each value is the energy of its equation's right side less the left, so a large positive one is a very unfavourable step. What isn't in square brackets is a gas. Each gas is the one written molecule, though some would condense or form dimers, as those of Al and Ga do strongly. Plane-wave PAW DFT, with no zero-point terms. Learned potentials proposed the structures, r²SCAN+rVV10 converged them, and any other method is a single point on those. RPBE has no dispersion term, so can put a state that dispersion binds, as it does a large adsorbed molecule, far too high. This sort missed our check against the temperatures at which chlorosilanes and TiCl₄ begin to etch fluoride powders, which tests only an order. Over 17 cases, the energy of an atom's whole removal from one flat face in r²SCAN+rVV10 put 28 of 38 like pairs (74%) in the measured order, where the mark was 75% and chance gives 50%. Those cases rest on seven slabs, and no other ligand or sort of surface was tested. With two or more ligands on the atom, one search alone can miss a far lower form. "], "members": [{"member": "1", "note": "[surface] + CH₃SH → [vacancy] + InF₂(SCH₃) + HF.", "r²SCAN+rVV10": 4.35, "HSE06-D3(BJ)": 3.81, "rev-vdW-DF2": 3.31, "RPBE": 2.04, "ωB97M-V": 4.17}, {"member": "2", "note": "[surface] + 2 CH₃SH → [vacancy] + InF(SCH₃)₂ + 2 HF.", "r²SCAN+rVV10": 4.0, "HSE06-D3(BJ)": 3.38, "rev-vdW-DF2": 2.97, "RPBE": 1.79, "ωB97M-V": 3.84}, {"member": "3", "note": "[surface] + 3 CH₃SH → [vacancy] + In(SCH₃)₃ + 3 HF.", "r²SCAN+rVV10": 3.85, "HSE06-D3(BJ)": 3.08, "rev-vdW-DF2": 2.81, "RPBE": 1.71, "ωB97M-V": 3.66}], "agreement": {"margin": 0.03, "all methods but RPBE": {"on_each_member's_sign": {"agree": 3, "disagree": 0}, "on_each_pair's_order": {"agree": 3, "disagree": 0}}, "all methods": {"on_each_member's_sign": {"agree": 3, "disagree": 0}, "on_each_pair's_order": {"agree": 3, "disagree": 0}}, "HSE06-D3(BJ) against r²SCAN+rVV10": {"on_each_member's_sign": {"agree": 3, "disagree": 0}, "on_each_pair's_order": {"agree": 3, "disagree": 0}, "mean_difference": -0.643, "mean_absolute_difference_as_percent_of_the_mean_size": 15.8, "mean_absolute_difference_in_changes_between_members_as_percent_of_their_mean_size": 46.0}, "rev-vdW-DF2 against r²SCAN+rVV10": {"on_each_member's_sign": {"agree": 3, "disagree": 0}, "on_each_pair's_order": {"agree": 3, "disagree": 0}, "mean_difference": -1.04, "mean_absolute_difference_as_percent_of_the_mean_size": 25.5, "mean_absolute_difference_in_changes_between_members_as_percent_of_their_mean_size": 2.0}, "ωB97M-V against r²SCAN+rVV10": {"on_each_member's_sign": {"agree": 3, "disagree": 0}, "on_each_pair's_order": {"agree": 3, "disagree": 0}, "mean_difference": -0.177, "mean_absolute_difference_as_percent_of_the_mean_size": 4.3, "mean_absolute_difference_in_changes_between_members_as_percent_of_their_mean_size": 6.0}, "RPBE against r²SCAN+rVV10": {"on_each_member's_sign": {"agree": 3, "disagree": 0}, "on_each_pair's_order": {"agree": 3, "disagree": 0}, "mean_difference": -2.22, "mean_absolute_difference_as_percent_of_the_mean_size": 54.6, "mean_absolute_difference_in_changes_between_members_as_percent_of_their_mean_size": 34.0}}}, {"quantity": "the energy of the whole removal from the bulk crystal, in eV", "methods_and_checks": ["A model of a step in thermal atomic layer etching. Materials and reagents are varied systematically, so this pair needn't be a known or workable etch. Each value is the energy of its equation's right side less the left, so a large positive one is a very unfavourable step. What isn't in square brackets is a gas. Each gas is the one written molecule, though some would condense or form dimers, as those of Al and Ga do strongly. Plane-wave PAW DFT, with no zero-point terms. Learned potentials proposed the structures, r²SCAN+rVV10 converged them, and any other method is a single point on those. RPBE has no dispersion term, so can put a state that dispersion binds, as it does a large adsorbed molecule, far too high. This sort missed our check against the temperatures at which chlorosilanes and TiCl₄ begin to etch fluoride powders, which tests only an order. Over 17 cases, the energy of an atom's whole removal from one flat face in r²SCAN+rVV10 put 28 of 38 like pairs (74%) in the measured order, where the mark was 75% and chance gives 50%. Those cases rest on seven slabs, and no other ligand or sort of surface was tested. With two or more ligands on the atom, one search alone can miss a far lower form. "], "members": [{"member": "1", "note": "[In's share of the crystal] + CH₃SH → InF₂(SCH₃) + HF.", "r²SCAN+rVV10": 3.16, "HSE06-D3(BJ)": 2.73, "rev-vdW-DF2": 2.4, "RPBE": 1.49, "ωB97M-V": 3.01}, {"member": "2", "note": "[In's share of the crystal] + 2 CH₃SH → InF(SCH₃)₂ + 2 HF.", "r²SCAN+rVV10": 2.81, "HSE06-D3(BJ)": 2.3, "rev-vdW-DF2": 2.06, "RPBE": 1.24, "ωB97M-V": 2.67}, {"member": "3", "note": "[In's share of the crystal] + 3 CH₃SH → In(SCH₃)₃ + 3 HF.", "r²SCAN+rVV10": 2.66, "HSE06-D3(BJ)": 2.0, "rev-vdW-DF2": 1.9, "RPBE": 1.17, "ωB97M-V": 2.49}], "agreement": {"margin": 0.03, "all methods but RPBE": {"on_each_member's_sign": {"agree": 3, "disagree": 0}, "on_each_pair's_order": {"agree": 3, "disagree": 0}}, "all methods": {"on_each_member's_sign": {"agree": 3, "disagree": 0}, "on_each_pair's_order": {"agree": 3, "disagree": 0}}, "HSE06-D3(BJ) against r²SCAN+rVV10": {"on_each_member's_sign": {"agree": 3, "disagree": 0}, "on_each_pair's_order": {"agree": 3, "disagree": 0}, "mean_difference": -0.533, "mean_absolute_difference_as_percent_of_the_mean_size": 18.5, "mean_absolute_difference_in_changes_between_members_as_percent_of_their_mean_size": 46.0}, "rev-vdW-DF2 against r²SCAN+rVV10": {"on_each_member's_sign": {"agree": 3, "disagree": 0}, "on_each_pair's_order": {"agree": 3, "disagree": 0}, "mean_difference": -0.757, "mean_absolute_difference_as_percent_of_the_mean_size": 26.3, "mean_absolute_difference_in_changes_between_members_as_percent_of_their_mean_size": 2.0}, "ωB97M-V against r²SCAN+rVV10": {"on_each_member's_sign": {"agree": 3, "disagree": 0}, "on_each_pair's_order": {"agree": 3, "disagree": 0}, "mean_difference": -0.153, "mean_absolute_difference_as_percent_of_the_mean_size": 5.3, "mean_absolute_difference_in_changes_between_members_as_percent_of_their_mean_size": 6.0}, "RPBE against r²SCAN+rVV10": {"on_each_member's_sign": {"agree": 3, "disagree": 0}, "on_each_pair's_order": {"agree": 3, "disagree": 0}, "mean_difference": -1.58, "mean_absolute_difference_as_percent_of_the_mean_size": 54.8, "mean_absolute_difference_in_changes_between_members_as_percent_of_their_mean_size": 36.0}}}]}